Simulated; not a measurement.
{"formula": "SrAlNbO5", "space_group": "C2/c", "property": "effective masses", "method": {"name": "r²SCAN without spin–orbit coupling or phonons, as the bare bands' conductivity masses, averaged over each edge's carriers at 300 K", "program": "The DFT code and BoltzTraP2 26.3.1", "known_error": "In our tests against HSE06 with spin–orbit coupling, r²SCAN's mean masses were 8% off for the electrons of 12 semiconductors and 13% off for the holes of nine, which were mostly too light."}, "notes": ["A carrier's mass is the harmonic mean over directions.", "The distance to the next band is the least at one k-point, among the states within 0.1 eV of the edge.", "Coordinates of k are in the reciprocal axes of the conventional cell.", "The remaining notes are on the crystal's structure and ground state.", "In a wide-gap oxide of Ti, V, Nb, Ta, Mo or W, the gap in r²SCAN is typically 0 to 15% below the measured edge of absorption, by our tests."], "structure": {"cell": {"a": 6.871, "b": 9.131, "c": 7.438, "beta": 114.37}, "sites": [["Sr", "4e", 0, 0.3313, 0.25], ["Al", "4e", 0, 0.6863, 0.25], ["Nb", "4a", 0, 0, 0], ["O", "4e", 0, 0.0639, 0.25], ["O", "8f", 0.0941, 0.2031, 0.6068], ["O", "8f", 0.1978, 0.4355, 0.9063]], "relaxed_in": "r²SCAN", "starting_structure": "a calculated one from the Alexandria database"}, "values": {"electron_mass_mₑ": 1.7, "electron_masses_by_direction_mₑ": {"at 4° from c": 0.64, "at 4° from the normal to the bc plane": 9.8, "along b": 11}, "electron_density_of_states_mass_mₑ": 3.7, "effective_density_of_conduction_states_at_300_K_per_cm3": 1.8e+20, "conduction_bottom_at": "Γ", "distance_to_the_next_conduction_band_eV": 0.0, "hole_mass_mₑ": 2.9, "hole_masses_by_direction_mₑ": {"at 9° from a": 1.9, "at 9° from the normal to the ab plane": 2.8, "along b": 8.0}, "hole_density_of_states_mass_mₑ": 4.7, "effective_density_of_valence_states_at_300_K_per_cm3": 2.6e+20, "valence_top_at": "near k = (0.4, 0, −0.14)", "distance_to_the_next_valence_band_eV": 0.12}, "ground_state": {"method": "r²SCAN", "program": "dft", "energy_above_hull_meV_per_atom": 21, "magnetic_order": "none"}, "run_times": {"this_property": ["r²SCAN single point with band energies, 5 runs (16 atoms, 45 k-points): from 13 s (bands at 259 k-points) to 26 s (bands at 300 k-points) on 16 vCPUs, summing to 1.8 min.", "r²SCAN single point with band energies (16 atoms, 45 k-points, bands at 1 k-point): 11 s on 4 vCPUs (AMD EPYC).", "BoltzTraP2, band interpolation and Boltzmann transport (16 atoms, 7 bands, 607 irreducible k-points): 12 s on 4 vCPUs (AMD EPYC).", "Together these used 31 vCPU-minutes."]}}